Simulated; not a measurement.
{"formula": "Sc3CoZn2", "space_group": "P4/mmm", "property": "relaxed structure and formation energy", "method": {"name": "r²SCAN", "program": "dft", "known_error": "On magnetic metals in our tests, it missed measured formation enthalpies by 0.08 eV per atom and volumes by 2% on average. Its competing phases and elements may have used any of our builds. Put on one zero, their energies agreed within 0.13 meV per atom in nine of ten, but about one magnetic run in fifty ended in another state."}, "notes": ["A learned potential took the relaxation's first steps, and DFT finished it. No distortion of lower symmetry was looked for, except any that an order of spins or orbitals brings, so the crystal may be unstable against one.", "The hull is built from a list of measured and predicted phases of these elements, in the same method. Most of those were relaxed by a learned potential and then loosely by DFT, which in a few left the potential's cell as it was.", "In our tests the cohesive energies of 22 transition metals missed by 0.4 eV per atom on average, and a compound carries its elements' errors in proportion.", "The states at the Fermi level are averaged over about 0.1 eV.", "A label such as Sc1 counts that element's sites, in the structure's order.", "The formation energy is relative to hcp Sc (ferromagnetic in r²SCAN, unlike the real metal; the moments lower that metal by about 40 meV per Sc atom), ferromagnetic fcc Co (lower in r²SCAN than its usual form) and hcp Zn.", "Our list of phases has no other structure of this formula, so none was compared.", "r²SCAN puts the magnetic metals Cr, Fe and Co too low in energy beside many of their compounds, so one that has been made can seem unstable, most of all where that element is among its competing phases. In our tests, the formation energies of CoSb, Co₂P, Zr₂Co, HfCo₂, FeGe, FeSi and Cr₃Si lay about 0.1 to 0.2 eV per atom above measured ones, but those of Pt's alloys with Cr or Fe (CrPt₃, FePt, FePt₃ and Fe₃Pt) lay about as far below.", "r²SCAN can give a metal moments that are too large, or that the real one lacks, and can choose the wrong order."], "values": {"formation_energy_eV_per_atom": -0.385, "energy_above_hull_meV_per_atom": 2, "cohesive_energy_eV_per_atom": 3.68, "band_gap_eV": 0.0, "states_at_fermi_level_per_eV_per_atom": 0.56, "unenhanced_sommerfeld_coefficient_mJ_per_K2_per_mol_of_atoms": 1.33, "density_g_per_cm3": 5.12, "volume_Å3_per_atom": 17.55, "magnetic_order": "ferromagnetic", "kind_of_order_is_decided_in_this_method": true, "net_moment_μB_per_formula_unit": 0.41, "dimensions_of_bonding": 3, "is_polar": false, "nearest_neighbours_Å": {"Sc–Co": 2.75, "Sc–Zn": 2.88}, "neighbours": {"Sc1": "8 Zn at 2.88 Å and 6 Sc (4 at 3.25 and 2 at 3.48 Å)", "Sc2": "4 Co at 2.75 Å, 4 Zn at 2.88 Å and 6 Sc (1 at 3.03, 4 at 3.25 and 1 at 3.48 Å)", "Co": "8 Sc at 2.75 Å, 4 Co at 3.25 Å and 2 Zn at 3.25 Å", "Zn": "8 Sc at 2.88 Å, 4 Zn at 3.25 Å and 1 Co at 3.25 Å"}, "lowest_mixture_of_other_formulas": [{"formula": "Sc2CoZn", "space_group": "P4/mmm", "share_of_atoms": 0.667, "formation_energy_eV_per_atom": -0.376, "structure_is_from": "Alexandria"}, {"formula": "ScZn", "space_group": "Pm-3m", "share_of_atoms": 0.333, "formation_energy_eV_per_atom": -0.407, "structure_is_from": "the Materials Project"}], "energy_above_that_mixture_meV_per_atom": 2}, "structure": {"cell": {"a": 3.249, "c": 9.977}, "sites": [["Sc", "1a", 0, 0, 0], ["Sc", "2g", 0, 0, 0.3483], ["Co", "1d", 0.5, 0.5, 0.5], ["Zn", "2h", 0.5, 0.5, 0.1741]], "relaxed_in": "r²SCAN", "before_relaxation": {"source": "a calculated one from the Alexandria database", "space_group": "P4/mmm", "cell": {"a": 3.222, "c": 10.17}, "sites": [["Sc", "1a", 0, 0, 0], ["Sc", "2g", 0, 0, 0.3514], ["Co", "1d", 0.5, 0.5, 0.5], ["Zn", "2h", 0.5, 0.5, 0.173]]}}, "notes_on_the_results": {"notes": ["The relaxed crystal is itself among the listed phases, one from Alexandria."]}, "run_times": {"relaxation_and_ground_state": ["The learned potential PET-OMat, first guess at the structure, which DFT may not use (6 atoms): 9 s on 4 vCPUs (AMD EPYC).", "r²SCAN single point, 11 runs: from 7 s (6 atoms, 288 k-points, light settings) to 30 s (12 atoms, 144 k-points, spin-polarised, light settings) on 4 vCPUs (AMD EPYC), summing to 3.5 min.", "r²SCAN single point, 4 runs (spin-polarised): from 17 s (24 atoms, 121 k-points, light settings) to 42 s (24 atoms, 242 k-points) on 16 vCPUs (AMD EPYC), summing to 95 s.", "r²SCAN relaxation, 2 runs (spin-polarised): 11 s (6 atoms, 384 k-points, 5 steps) and 29 s (12 atoms, 484 k-points, 4 steps) on 16 vCPUs (AMD EPYC).", "r²SCAN single point with band energies (6 atoms, 968 k-points, bands at 205 k-points, spin-polarised): 12 s on 16 vCPUs (AMD EPYC).", "Together these used 54 vCPU-minutes."]}}